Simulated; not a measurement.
{"formula": "Ac3As2Se", "space_group": "Immm", "property": "optical response and colour of a metal", "method": {"name": "r²SCAN+rVV10", "program": "dft", "known_error": "In our tests on 21 metals, its reflectance near 633 nm missed the measured one by 4 percentage points in the median, but by 19 to 28 in copper, TiN and AuAl₂, and in an earlier test by 38 in VN."}, "notes": ["The spectrum is that of independent particles, without local fields or spin–orbit coupling. The free electrons' damping isn't calculated, but taken as 0.1 eV. The transitions between bands are smeared by 0.1 eV, and their lifetimes, which would smooth peaks and dips, are left out.", "A reflectance is a flat surface's at normal incidence, and the colour is that of its mirror reflection in daylight. They and ε are means over polarisations. The film is free-standing and has that mean ε, and the sunlight is AM1.5G. The sphere is far smaller than the wavelength, and a value for a range is a mean over photon energy.", "The lowest plasmon is taken as the first energy at which ε₁ rises through zero with an ε₂ under 2, or under 5 if that zero is sharp. The strongest peak of energy loss can lie far higher."], "structure": {"cell": {"a": 4.509, "b": 6.365, "c": 13.529}, "sites": [["Ac", "2a", 0, 0, 0], ["Ac", "4i", 0, 0, 0.3284], ["As", "4j", 0.5, 0, 0.1654], ["Se", "2d", 0.5, 0, 0.5]], "relaxed_in": "r²SCAN+rVV10", "starting_structure": "a calculated one from the Alexandria database"}, "values": {"unscreened_plasma_energy_of_free_electrons_eV": 3.71, "least_unscreened_plasma_energy_over_polarisations_eV": 3.64, "polarisation_of_plasmon_and_onset": "none, as they are those of the mean ε", "lowest_plasmon_eV": 1.29, "interband_onset_eV": null, "width_of_clear_window_above_plasmon_eV": 0.59, "reflectance_percent": {"450 nm": 26, "550 nm": 26, "633 nm": 23, "650 nm": 22}, "permittivity_at_633_nm": {"ε1": 7.6, "ε2": 1.9}, "interband_ε2": {"0.5 eV": 0.68, "0.75 eV": 0.23, "1 eV": 0.1, "1.25 eV": 0.08, "1.5 eV": 0.07, "2 eV": 2.1, "3 eV": 4.7, "5 eV": 8.8}, "colour_CIELAB": {"L*": 57, "a*": -3, "b*": -1, "C*": 3}, "sunlight_absorbed_by_an_opaque_piece_percent": 64, "daylight_through_a_10_nm_film_percent": 63, "width_of_hyperbolic_range_eV": 0.0, "absorption_of_a_small_sphere_in_water_um2_per_um3": {"400 to 700 nm": 7.6, "700 to 1350 nm": 17}, "mean_interband_ε2_from_800_to_2500_nm": 0.18}, "ground_state": {"method": "r²SCAN+rVV10", "program": "dft", "energy_above_hull_meV_per_atom": 0, "magnetic_order": "none"}, "notes_on_the_results": {"notes": ["The free electrons' plasma energy is 3.71 eV (3.6 along a, 3.8 along b and 3.7 along c). With the transitions between bands, the lowest plasmon lies at 1.29 eV, where the mean ε₁ rises through zero and ε₂, with the free electrons' part, is 0.72. By axis, the lowest plasmons are: 1.29 eV along a, 1.28 eV along b and 1.29 eV along c.", "Up to 8 eV, the mean ε₂ of the transitions between bands has a local peak of 10 at 5.7 eV. It is already over 1 at 0.3 eV, the lowest energy that is looked at, so no onset is given. But it falls under 1 higher up. Counting only energies below 5 eV, it stays there longest from 0.44 eV, and that stretch ends at 1.88 eV. It stays under 1 from the plasmon up to 1.88 eV, which is a clear window of 0.59 eV.", "Between 0.5 and 5 eV, a small sphere of it in water absorbs with its most prominent peak at 1.10 eV, where its cross-section for each volume is 105 μm² per μm³ and ε is −3.5 + 1.1i. The sphere's plasmon needs ε₁ near −3.5 and a small ε₂.", "From 5.96 eV to 6.20 eV, ε₁ is negative for one polarisation and positive for another. But to count as hyperbolic it has to be larger in size than ε₂ in both, and no such range is 0.05 eV wide. Within that stretch it comes nearest at 6.07 eV, where ε is −0.91 + 9.6i along a, 0.84 + 9.4i along b and −0.62 + 9.0i along c."]}, "run_times": {"this_property": ["r²SCAN+rVV10 single point with independent-particle optics (6 atoms, 320 k-points, 89 empty bands, k·p interpolation between the k-points): 73 min on 4 vCPUs (Intel Xeon)."]}}